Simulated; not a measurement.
{"formula": "Nb2FeCo9", "space_group": "P4/mmm", "property": "magnetic ground state among collinear orders", "method": {"name": "r²SCAN", "program": "dft", "known_error": "On metals of V to Ni other than oxides and halides in our tests, it told rightly whether a magnet has a net moment or is an antiferromagnet in 82 of 96, made strong magnets' net moments 14% too large on average, and gave moments to 13 of 22 that have no magnetic order. Its competing phases and elements may have used any of our builds. Put on one zero, their energies agreed within 0.13 meV per atom in nine of ten, but about one magnetic run in fifty ended in another state."}, "notes": ["The moments are spins alone, and a site's is that within a sphere whose radius is about 0.4 of its atom's shortest bond.", "A label such as Co1 counts that element's sites, in the structure's order.", "Moments that are too large can reverse the polarisation's sign, as they do in iron.", "r²SCAN puts the magnetic metals Cr, Fe and Co too low in energy beside many of their compounds, so one that has been made can seem unstable, most of all where that element is among its competing phases.", "In our tests r²SCAN made most magnetic metals' net moments too large, a few by over half. A weak moment can be several times too large, and even a large one may not be real."], "caution": "Some of these results are doubtful; see the notes after them.", "values": {"magnetic_order": "ferromagnetic", "kind_of_order_is_decided_in_this_method": true, "net_moment_μB_per_formula_unit": 12.31, "magnetisation_T": 1.02, "site_moments_μB": {"Nb": -0.31, "Fe": 3.0, "Co1": 1.78, "Co2": 0.47, "Co3": 0.88, "Co4": 1.69}, "spin_polarisation_at_fermi_level_percent": -74, "list_of_orders": [{"order": "parallel spins", "energy_meV_per_magnetic_atom": 0}, {"order": "spins opposed in none of the Co4–Fe pairs at 2.48 Å, none of the Co1–Co4 pairs at 2.48 Å, none of the Co4–Co4 pairs at 3.41 Å and all at 7.45 Å", "energy_meV_per_magnetic_atom": 6.4}, {"order": "spins opposed in none of the Co4–Fe pairs at 2.48 Å, all of the Co1–Co4 pairs at 2.48 Å, none of the Co4–Co4 pairs at 3.41 Å and none at 7.45 Å", "energy_meV_per_magnetic_atom": 91}, {"order": "spins opposed in all of the Co4–Fe pairs at 2.48 Å, none of the Co1–Co4 pairs at 2.48 Å, none of the Co4–Co4 pairs at 3.41 Å and none at 7.45 Å (1.1 to 1.5 μB on Co)", "energy_meV_per_magnetic_atom": 199}]}, "structure": {"cell": {"a": 3.595, "c": 10.849}, "sites": [["Nb", "2g", 0, 0, 0.3352], ["Fe", "1a", 0, 0, 0], ["Co", "1c", 0.5, 0.5, 0], ["Co", "2e", 0, 0.5, 0.5], ["Co", "2h", 0.5, 0.5, 0.332], ["Co", "4i", 0, 0.5, 0.157]], "relaxed_in": "r²SCAN", "starting_structure": "a calculated one from the Alexandria database"}, "ground_state": {"method": "r²SCAN", "program": "dft", "energy_above_hull_meV_per_atom": 84}, "notes_on_the_results": {"notes": ["By their coarse meshes of k-points, the list's energies can be several meV off.", "The polarisation is averaged over about 0.1 eV, and is negative since it favours the minority spin.", "The opposed moments on Nb are too small to count in the order's name, and over 0.5 μB they would make it ferrimagnetic.", "This is the lowest state found from 28 collinear starts. The list's distances and energies, per magnetic atom, are from rougher runs with fewer k-points, on the structure relaxed from parallel spins. With the two compared states relaxed and with the full k-points, the best other state lies 5.2 meV per magnetic atom higher. The list leaves out further states, from +109 up. The atoms that count as magnetic here are all of the Fe and 7/9 of the Co."]}}